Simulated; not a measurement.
{"formula": "LiSrPuCl6", "space_group": "P-31c", "property": "relaxed structure and formation energy", "method": {"name": "r²SCAN+U (U = 1 eV on Pu)", "program": "dft", "known_error": "On 18 oxides and halides of Np and Pu in our tests, each left out of the fit of its elements' energies, it missed measured formation enthalpies by 0.04 eV per atom on average, but, partly against estimated enthalpies, it put some halides 0.05 to 0.27 too low."}, "notes": ["A learned potential took the relaxation's first steps, and DFT finished it. No distortion of lower symmetry was looked for, except any that an order of spins or orbitals brings, so the crystal may be unstable against one.", "The values with spin–orbit coupling rest on a further run, with no atom moved and the spins started along c. All the others leave it out.", "The hull is built from a list of measured and predicted phases of these elements, in the same method. Most of those were relaxed by a learned potential and then loosely by DFT, which in a few left the potential's cell as it was.", "The energies of the metals with a U, and of O₂, F₂ and Cl₂, each have a shift that is fitted to measured formation enthalpies.", "The density takes Pu's mass number as 244.", "The formation energy is relative to bcc Li, fcc Sr (ferromagnetic in r²SCAN, unlike the real metal; the moments lower that metal by about 8 meV per Sr atom), Pu's fitted energy and Cl₂'s fitted energy.", "Our list of phases has no other structure of this formula, so none was compared.", "The moments on plutonium are the spins alone, without the orbital moment, which opposes the spin and is usually as large or larger. The real moments on plutonium, and their order, may be quite different, or they may vanish. With five 5f electrons plutonium's real moment is about 1 μB at most, and with six it is zero, so a larger spin here doesn't mean a larger real moment.", "Plutonium has no stable isotope, so this crystal is radioactive.", "The formation energy isn't corrected for spin–orbit coupling.", "In our tests on NpO₂ and PuO₂, the gap in r²SCAN+U was 0.9 to 1.4 eV too narrow (against the measured gaps in McCleskey et al., J. Appl. Phys. 113, 013515, 2013).", "With spin–orbit coupling a gap in r²SCAN+U is usually too narrow, so it needn't be nearer the real one than the gap without.", "r²SCAN+U can choose the wrong magnetic order, or give one to a crystal that really has none."], "caution": "Some of these results are doubtful; see the notes after them.", "structure": {"cell": {"a": 6.805, "c": 12.642}, "sites": [["Li", "2c", "1/3", "2/3", 0.25], ["Sr", "2b", 0, 0, 0], ["Pu", "2d", "2/3", "1/3", 0.25], ["Cl", "12i", 0.0156, 0.3586, 0.1323]], "relaxed_in": "r²SCAN+U (U = 1 eV on Pu)", "before_relaxation": {"source": "a calculated one from the Alexandria database", "space_group": "P-31c", "cell": {"a": 6.852, "c": 12.719}, "sites": [["Li", "2c", "1/3", "2/3", 0.25], ["Sr", "2b", 0, 0, 0], ["Pu", "2d", "2/3", "1/3", 0.25], ["Cl", "12i", 0.0122, 0.3565, 0.1335]]}}, "values": {"formation_energy_eV_per_atom": -2.461, "energy_above_hull_meV_per_atom": 36, "band_gap_eV": 2.04, "gap_is_direct": true, "least_direct_gap_eV": 2.04, "density_g_per_cm3": 3.61, "volume_Å3_per_atom": 28.16, "magnetic_order": "ferromagnetic", "kind_of_order_is_decided_in_this_method": false, "net_moment_μB_per_formula_unit": 5.0, "band_gap_with_spin_orbit_eV": 1.89, "dimensions_of_bonding": 3, "is_polar": false, "nearest_neighbours_Å": {"Li–Cl": 2.6, "Pu–Cl": 2.73, "Sr–Cl": 2.92}, "neighbours": {"Li": "6 Cl at 2.60 Å [LiCl₆ octahedron]", "Sr": "6 Cl at 2.92 Å [SrCl₆ octahedron]", "Pu": "6 Cl at 2.73 Å [PuCl₆ octahedron, angles 82 to 93°]", "Cl": "1 Li at 2.60 Å, 1 Pu at 2.73 Å and 1 Sr at 2.92 Å"}, "shortest_distances_of_other_pairs_Å": {"Li–Pu": 3.93}, "lowest_mixture_of_other_formulas": [{"formula": "PuCl3", "space_group": "P6_3/m", "share_of_atoms": 0.444, "formation_energy_eV_per_atom": -2.461, "structure_is_from": "the Materials Project"}, {"formula": "SrCl2", "space_group": "Fm-3m", "share_of_atoms": 0.333, "formation_energy_eV_per_atom": -2.837, "structure_is_from": "the Materials Project"}, {"formula": "LiCl", "space_group": "Fm-3m", "share_of_atoms": 0.222, "formation_energy_eV_per_atom": -2.059, "structure_is_from": "the Materials Project"}], "energy_above_that_mixture_meV_per_atom": 36}, "notes_on_the_results": {"notes": ["The lowest orders that were compared lie within 1 meV per magnetic atom of each other, so in this method the crystal would order only below about 10 K, if at all, unless other pairs of spins couple more strongly.", "Through its 6 Cl, Li shares edges with 3 Pu, and corners with 6 Sr. Through its 6 Cl, Sr shares corners with 6 Li and 6 Pu. Through its 6 Cl, Pu shares edges with 3 Li, and corners with 6 Sr.", "The magnetic order is undecided, since the lowest states are too close to rank with confidence.", "An order of the f orbitals strains the crystal by up to 0.5% and shifts atoms by up to 0.01 Å, which is averaged out in the structure that is given. Before that averaging, Pu has 6 Cl (4 at 2.73 and 2 at 2.75 Å).", "Occupations of the f shells' natural orbitals, out of 1 for each spin, with U = 1 eV on Pu: Pu, majority 1.00, 0.99 × 4, 0.07, 0.06 and minority 0.04 × 2, 0.03, 0.02, 0.01 × 2, 0.00. These 5f orbitals are found without spin–orbit coupling, which would mix them, so the real states are combinations of them.", "The electrons with a U may settle in several states, and this is the lowest that a search found in this cell. The orbitals with a U have less symmetry than the starting structure, and the atoms were free to follow.", "The band gap is direct, at M. Both edges of the gap belong to the majority spin. The valence bands are as high at L, to within 0.01 eV."]}, "run_times": {"relaxation_and_ground_state": ["The learned potential PET-OMat, first guess at the structure, which DFT may not use (18 atoms): 12 s on 4 vCPUs (Intel Xeon).", "r²SCAN+U single point, 15 runs (18 atoms, spin-polarised): from 26 s (12 k-points, light settings) to 12 min (32 k-points) on 4 vCPUs, summing to 41 min.", "r²SCAN+U single point, 8 runs (36 atoms, 12 k-points, spin-polarised, light settings): 24 to 43 s each on 16 vCPUs (Intel Xeon), summing to 4.8 min.", "r²SCAN+U search for the lowest filling of the orbitals, 3 runs (18 atoms, spin-polarised, light settings): from 23 s (9 k-points) to 8.6 min (12 k-points) on 4 vCPUs (Intel Xeon), summing to 14 min.", "r²SCAN+U relaxation, 5 runs (18 atoms, spin-polarised): from 2.1 min (24 k-points, 6 steps) to 9.9 min (24 k-points, 8 steps) on 16 vCPUs (Intel Xeon), summing to 24 min.", "r²SCAN+U single point with band energies, 3 runs (18 atoms, spin-polarised): from 33 s (18 k-points, bands at 15 k-points) to 87 s (75 k-points, bands at 34 k-points) on 16 vCPUs, summing to 3.4 min.", "r²SCAN+U+SOC single point with band energies, 2 runs (18 atoms, 18 k-points): 4.2 min (bands at 15 k-points) and 17 min (with a search for the band edges over many further k-points) on 16 vCPUs (Intel Xeon).", "Together these used 18 vCPU-hours."]}}